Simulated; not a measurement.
{"formula": "Sc5RuGa4", "space_group": "P4/mmm", "property": "Bader charges", "method": {"name": "r²SCAN, with Bader's analysis of the density", "program": "our DFT code", "known_error": "In our tests on over 100 crystals, our DFT code's and VASP's mean charges of an element differed by 0.01 e in the median, and by about 0.3 e at most, in perchlorates, where our DFT code's match a calculation with all the electrons."}, "notes": ["Sites are numbered by element in the order of the structure's list, and are given only where an element's atoms differ by 0.05 e or more.", "A Bader charge is not an oxidation state: in a salt it's usually smaller, and in an alloy it also counts how the atoms share the space.", "Our own script averages the atoms' charges, and gives any maximum of the density on a bond between two like atoms of a non-metal or metalloid to those atoms.", "Electrons between the atoms, as in an electride, count as an atom's unless the density has a maximum there."], "values": {"mean_charges_e": {"Sc": 1.42, "Ru": -1.76, "Ga": -1.33}, "charges_of_unlike_sites_e": {"Sc1": 1.38, "Sc2": 1.38, "Sc3": 1.48, "Ga1": -1.39, "Ga2": -1.28}, "mean_basin_volumes_Å3": {"Sc": 11.7, "Ru": 24.4, "Ga": 24.8}}, "structure": {"cell": {"a": 3.294, "c": 16.748}, "sites": [["Sc", "1a", 0, 0, 0], ["Sc", "2g", 0, 0, 0.2065], ["Sc", "2g", 0, 0, 0.4102], ["Ru", "1d", 0.5, 0.5, 0.5], ["Ga", "2h", 0.5, 0.5, 0.1036], ["Ga", "2h", 0.5, 0.5, 0.31]], "relaxed_in": "r²SCAN", "starting_structure": "a calculated one from the Alexandria database"}, "ground_state": {"method": "r²SCAN", "program": "our DFT code", "energy_above_hull_meV_per_atom": 20, "magnetic_order": "none"}, "run_times": {"this_property": ["Our DFT code, r²SCAN single point with Bader charges (10 atoms, 484 k-points): 28 s on 4 vCPUs (AMD EPYC)."]}}